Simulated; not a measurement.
{"formula": "Cs2Hg3Se4", "space_group": "Ibam", "property": "electronic permittivity and Born charges", "method": {"name": "HSE06 perturbation theory, with the ions held, on the structure from r²SCAN+rVV10", "program": "dft", "known_error": "In our tests of HSE06 on 19 crystals without moments, the electronic permittivity was typically 2% from the measured one, and at worst 35% too low."}, "notes": ["The indices and the reflectance, at normal incidence, hold well below the gap and above the vibrations, and the polarisability is by Clausius and Mossotti's relation. A single permittivity is a mean over directions, and the single index and the reflectance follow from the mean electronic permittivity. The principal indices are listed lowest first, and the birefringence is their spread.", "Tensors have x along a and y in the plane of a and b, and a Born tensor is that of the atom at its site's listed position, with a row for each direction of the field. An element's sites are numbered in the structure's order.", "The structure's stability wasn't tested in HSE06.", "The values leave out spin–orbit coupling.", "The remaining notes are on the crystal's structure and ground state.", "The gap in r²SCAN+rVV10 is typically 20 to 30% too narrow, by our tests."], "caution": "Some of these results are doubtful; see the notes after them.", "structure": {"cell": {"a": 6.456, "b": 12.11, "c": 14.77}, "sites": [["Cs", "8j", 0.2326, 0.3811, 0], ["Hg", "4a", 0, 0, 0.25], ["Hg", "8g", 0, 0.3366, 0.25], ["Se", "16k", 0.2184, 0.133, 0.1385]], "relaxed_in": "r²SCAN+rVV10", "starting_structure": "a calculated one from the Materials Project"}, "values": {"electronic_permittivity": 5.45, "refractive_index": 2.33, "principal_refractive_indices": [2.218, 2.325, 2.455], "birefringence": 0.237, "reflectance_below_the_gap": 0.16, "electronic_polarisability_Å3_per_formula_unit": 41.2, "electronic_permittivity_tensor": [[6.02, 0, 0], [0, 5.41, 0], [0, 0, 4.92]], "born_charges_e": [{"site": "Cs", "mean": 1.48, "tensor": [[1.31, 0, 0], [0, 1.33, 0], [0, 0, 1.81]]}, {"site": "Hg1", "mean": 2.33, "tensor": [[2.68, 0, 0], [0, 2.84, 0], [0, 0, 1.45]]}, {"site": "Hg2", "mean": 1.61, "tensor": [[2.21, 0, 0.96], [0, 1.7, 0], [0.56, 0, 0.92]]}, {"site": "Se", "mean": -2.13, "tensor": [[-2.43, -0.27, 0.01], [-0.34, -2.22, -0.07], [-0.06, 0.05, -1.73]]}]}, "ground_state": {"method": "r²SCAN+rVV10", "program": "dft", "energy_above_hull_meV_per_atom": 0, "magnetic_order": "none"}, "notes_on_the_results": {"notes": ["Those differ slightly, which adds to the error of any difference between the runs, and can by itself fail a check.", "The field's k-mesh was a little too coarse. So HSE06's response is corrected by two thirds of the change that r²SCAN shows from that mesh to a converged one, since HSE06's electronic permittivity changed by about that share in our tests. Uncorrected, the mean electronic permittivity is 5.35."]}, "run_times": {"this_property": ["HSE06 single point (18 atoms, 16 k-points): 38 s on 16 vCPUs (AMD EPYC).", "HSE06 DFPT permittivity and Born charges with their ground state (18 atoms, 16 k-points): 37 min on 32 vCPUs (AMD EPYC).", "r²SCAN DFPT permittivity and Born charges with their ground state (18 atoms, 16 k-points): 3.8 min on 16 vCPUs (AMD EPYC).", "r²SCAN DFPT permittivity and Born charges with their ground state (18 atoms, 45 k-points, further k-points of its own for the field's response): 47 s on 16 vCPUs (AMD EPYC).", "Together these used 21 vCPU-hours."]}}